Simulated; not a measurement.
{"material": "amorphous Si₈₃Al₁₇ oxide", "nominal_atomic_percent": {"Al": 5.83, "O": 65.69, "Si": 28.47}, "how_its_cells_were_made": "The learned potential PET-MAD-S 1.6 cooled 6 melts of about 102 atoms (starting temperature 3800 to 4500 K) at 83 to 99 K/ps, with its pressure corrected to DFT's, to 45% of their starting temperature, and then to 300 K in a few ps. VASP, in r²SCAN+rVV10 without spin, then relaxed each glass's atoms and volume at 0 K. Springs kept the hot anions from pairing. So fast a quench leaves more disorder than a real glass has, and the composition may really crystallise or unmix.", "cell": "Number 6 of 6. One cell's values scatter about the glass's.", "atoms_in_the_cell": {"Al": 6, "O": 67, "Si": 29}, "structure": {"method": "A learned potential's quench, last relaxed in r²SCAN+rVV10 by our DFT code.", "cubic_cell_side_angstrom": 11.544, "positions_angstrom": {"Al": [[6.7, 10.85, 8.96], [1.81, 4.99, 11.29], [0.42, 3.99, 9.09], [6.6, 0.86, 0.31], [3.73, 2.36, 4.12], [11.46, 2.64, 11.51]], "O": [[2.22, 4.22, 9.62], [4.55, 3.03, 9.78], [10.45, 1.88, 5.41], [9.42, 2.03, 8.03], [5.28, 10.13, 8.31], [6.33, 4.54, 6.75], [11.36, 2.22, 9.77], [7.65, 10.17, 10.22], [2.67, 4.58, 1.15], [6.47, 7.25, 10.25], [11.16, 5.45, 8.68], [0.8, 8.6, 6.67], [2.85, 1.02, 4.66], [1.79, 6.63, 10.91], [6.99, 4.22, 4.28], [8.92, 4.8, 6.02], [5.82, 9.07, 2.68], [11.31, 0.65, 7.67], [1.53, 11.3, 2.72], [5.13, 4.13, 0.51], [7.24, 4.82, 1.86], [5.74, 11.4, 1.35], [2.68, 10.45, 7.5], [11.25, 6.21, 5.59], [0.29, 3.26, 7.4], [6.54, 6.74, 3.57], [7.76, 2.43, 6.08], [4.01, 10.74, 3.21], [7.87, 8.79, 4.35], [8.37, 0.24, 0.64], [9.23, 6.47, 4.0], [4.48, 6.02, 5.7], [5.53, 8.4, 5.34], [4.78, 5.02, 2.88], [9.16, 1.85, 3.04], [10.43, 4.11, 4.02], [9.88, 2.41, 0.58], [3.81, 4.27, 7.57], [5.31, 7.31, 7.87], [10.09, 7.59, 7.43], [3.9, 2.64, 2.46], [11.28, 7.56, 0.71], [9.87, 0.03, 10.0], [6.65, 2.43, 8.39], [4.43, 3.37, 5.26], [3.24, 8.13, 6.49], [1.65, 9.15, 11.08], [0.25, 4.25, 11.04], [3.95, 9.54, 0.82], [1.07, 1.62, 0.75], [9.77, 9.53, 0.08], [7.07, 2.48, 0.52], [11.27, 7.88, 9.71], [4.42, 5.68, 9.73], [7.63, 0.14, 7.73], [0.26, 2.04, 3.19], [8.9, 6.58, 9.44], [4.29, 0.95, 8.23], [3.39, 10.76, 10.03], [2.14, 10.03, 4.95], [8.57, 7.17, 0.39], [10.39, 8.62, 4.97], [4.02, 8.23, 10.07], [10.67, 0.17, 1.76], [9.58, 8.53, 2.43], [7.46, 4.91, 10.87], [6.04, 0.7, 10.13]], "Si": [[6.39, 8.28, 3.97], [7.8, 1.71, 7.52], [4.76, 4.54, 6.29], [10.96, 2.06, 6.89], [5.05, 7.15, 9.47], [9.27, 8.1, 3.94], [3.78, 4.32, 9.16], [7.85, 6.47, 10.64], [0.74, 7.8, 10.98], [10.38, 6.82, 8.84], [11.07, 7.76, 6.17], [6.37, 5.22, 3.15], [10.0, 5.39, 4.93], [4.69, 7.48, 6.37], [8.93, 10.68, 10.99], [3.25, 9.39, 10.92], [9.45, 1.23, 1.54], [9.78, 8.12, 0.9], [5.33, 1.82, 9.12], [2.21, 9.34, 6.4], [0.58, 0.86, 2.08], [6.75, 4.06, 0.52], [4.89, 10.2, 1.98], [10.42, 2.5, 3.89], [3.88, 10.91, 8.49], [7.51, 4.03, 5.78], [2.63, 11.16, 3.91], [10.5, 1.08, 9.02], [4.07, 4.08, 1.73]]}}, "density": {"method": "The volume that VASP's r²SCAN+rVV10 gave after the learned potential's quench.", "known_error": "It was 4% from the measured density (root mean square) in 45 oxide glasses and dense films.", "g_per_cm3": 2.21}, "thermal_conductivity": {"method": "Calculated by the harmonic theory of Allen and Feldman, in r²SCAN+rVV10 without spin, by our plane-wave PAW DFT code. That relaxed the cell's atoms again at its volume, to 0.003 eV/Å, and found its force constants by perturbation theory, at 500 eV and Γ. They were interpolated to 4×4×4 wavevectors, with the long-ranged forces of the Born charges. A mode's diffusivity sums its couplings to the others by the heat flux, and we gave that sum's delta function a Gaussian's standard deviation of 1.5 meV, which is four spacings of the lower half of the modes. The modes have Bose–Einstein statistics, and the structure is frozen at every temperature. Anharmonicity, the long free paths of sound waves, any electrons' heat and a film's interfaces are left out.", "known_error": "It usually reads low, and it failed its check on films. For about 55 bulk oxide glasses at room temperature, it gave a median 0.8 of the measured value, and 0.65 to 1.1 for eight in ten. About a quarter of those were measured as diffusivities, which we multiplied by our own heat capacities. For 19 oxide and nitride films the median was 0.8 too, but that range was 0.5 to 1.6, and it predicted the changes between one laboratory's films no better than assuming none. In–Zn and In–Ga–Zn oxides read 0.45 to 0.75, and no oxide of Hf or Zr could be checked. Other temperatures are nearly unchecked, and the cold values can be much lower still, as Si₃N₄'s was at 100 K.", "at_300_k_w_per_m_k": 0.868, "along_x_y_and_z_at_300_k_w_per_m_k": [0.85, 0.776, 0.977], "by_temperature_w_per_m_k": {"100 K": 0.429, "150 K": 0.595, "200 K": 0.714, "250 K": 0.801, "300 K": 0.868, "400 K": 0.96, "500 K": 1.02, "600 K": 1.06}}, "dielectric_response": {"method": "Perturbation theory in r²SCAN+rVV10 by our DFT code, on a shifted 2×2×2 mesh, with the ions' part from the harmonic modes at Γ. One soft mode can dominate that part in a cell.", "known_error": "These weren't themselves checked against measurements. In 356 oxide cells both constants were a median 2% above those of a method in VASP, whose static constant erred by about 25% against measured oxides. That one was 1.6 to 1.8 times too high for five of nine films with much La or Zr, and only 0.4 to 0.6 of the four highest measured constants, those of Nb₂O₅, SrTa₂O₆, LaLuO₃ and a bismuth borate.", "electronic_dielectric_constant": 2.15, "static_dielectric_constant": 3.93, "mean_born_charges_e": {"Al": 2.57, "O": -1.6, "Si": 3.18}}, "run_times": ["r²SCAN+rVV10 relaxation, perturbation theory with a field and Allen–Feldman sums in our DFT code (102 atoms): 494 s on 16 vCPUs (AMD EPYC)."]}